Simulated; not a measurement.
{"formula": "TaRh5In4", "space_group": "P4/mmm", "property": "plasma frequency and Fermi velocity", "method": {"name": "r²SCAN", "program": "The DFT code and BoltzTraP2 26.3.1", "known_error": "In our tests on 28 metals, its plasma frequencies missed the measured ones by 13% in the median and were mostly too high, most of all in the magnets Fe and FeSn, at 1.7 and 2.6 times the measured."}, "notes": ["BoltzTraP2 interpolated the bands from 330 irreducible k-points. The sums over the Fermi surface are at 300 K, without spin–orbit coupling. The plasma frequency is Drude's, unscreened. All electrons are taken to have one mean free path λ, which isn't calculated. Correlations that make electrons heavier are left out."], "values": {"plasma_frequency_eV": 4.43, "rms_fermi_velocity_1e5_m_per_s": 5.01, "resistivity_times_mean_free_path_1e-16_ohm_m2": 14.5, "lowest_plasma_frequency_eV": 4.11, "highest_plasma_frequency_eV": 4.99, "resistivity_times_mean_free_path_along_best_axis_1e-16_ohm_m2": 13.4, "resistivity_times_mean_free_path_along_worst_axis_1e-16_ohm_m2": 15.1}, "structure": {"cell": {"a": 3.061, "c": 17.462}, "sites": [["Ta", "1a", 0, 0, 0], ["Rh", "1d", 0.5, 0.5, 0.5], ["Rh", "2h", 0.5, 0.5, 0.0952], ["Rh", "2h", 0.5, 0.5, 0.3016], ["In", "2g", 0, 0, 0.2019], ["In", "2g", 0, 0, 0.401]], "relaxed_in": "r²SCAN", "starting_structure": "a calculated one from the Alexandria database"}, "ground_state": {"method": "r²SCAN", "program": "dft", "energy_above_hull_meV_per_atom": 29, "magnetic_order": "none"}, "notes_on_the_results": {"notes": ["The plasma frequency is 4.11 eV in the ab plane and 4.99 along c, with a root mean square of 4.43. On their own k-mesh, these sums have 0.49 states per eV and atom at the Fermi level.", "The resistivity times λ is 15.1 × 10⁻¹⁶ Ω m² in the ab plane and 13.4 along c, with a harmonic mean of 14.5."]}, "run_times": {"this_property": ["r²SCAN single point with band energies (10 atoms, 324 k-points, bands at 63 k-points): 22 s on 4 vCPUs (Intel Xeon).", "r²SCAN single point with band energies, 4 runs (10 atoms, 324 k-points): from 10 s (bands at 144 k-points) to 21 s (bands at 320 k-points) on 16 vCPUs, summing to 57 s.", "BoltzTraP2, band interpolation and Boltzmann transport, 3 runs (10 atoms): from 5 s (10 bands, 63 irreducible k-points) to 7 s (13 bands, 330 irreducible k-points) on 4 vCPUs (Intel Xeon), summing to 18 s.", "Together these used 18 vCPU-minutes."]}}